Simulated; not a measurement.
{"formula": "La2Cu4AuGe3", "space_group": "P-4m2", "property": "orbital make-up of the electronic states", "method": {"name": "r²SCAN, with Löwdin's projections of the states", "program": "our DFT code", "known_error": "In our tests on 61 crystals, our DFT code and VASP agreed within 0.05 eV on a centre and 1 point on a share nine times in ten, but another choice of orbitals often changes a share by 10 to 60% of itself, and typically moves a centre by 0.1 eV, or by 0.3 for an early metal's d and 0.7 for a metal's p."}, "notes": ["Our DFT code projects the states on free atoms' orbitals, made orthogonal by Löwdin's method, and our own script averages over energy, so counts and shares are approximate.", "A shell's centre is the mean energy of the middle 80% of its filled states, over all its element's atoms, and its marks are the means around their 10% and 90% points. Its count includes its share of the bonds, so a formally empty shell has one too.", "Energies are from the Fermi level, and states are counted down to −12 eV, or −17 for La 5d, Ge 4s and Ge 4p. A shell may have gaps between its marks, so its centre is a mean and needn't be a level. Weight in a distant band can pull a mark far out, and the centre too.", "Densities of states are of both spins, and are converged to about 5%, except beside narrow peaks and in dips. Those at the Fermi level are averaged over about 0.1 eV, so beside a steep edge they take in its tail.", "The rest of the states lies in shells that aren't named, such as most elements' outer s, or in no orbital, as between the atoms. Most metals' empty p shells aren't projected on, so their neighbours' counts and shares take in part of that weight.", "The d shell of La is wide enough to take in part of the neighbours' states, so its weight in the filled states and at the Fermi level can be too high.", "The f shell of La is empty in the free atom, so its count is mixed in from other states, and its weight in the filled states and at the Fermi level depends much on the projection.", "These states are calculated without spin–orbit coupling, which would split Au 5d."], "values": {"filled_shells": {"La 5d": {"electrons_per_atom": 2.2, "centre_eV": -2.67, "lower_mark_eV": -7.7, "upper_mark_eV": -0.4}, "La 4f": {"electrons_per_atom": 0.2, "centre_eV": -1.95, "lower_mark_eV": -5.3, "upper_mark_eV": -0.2}, "Cu 3d": {"electrons_per_atom": 9.7, "centre_eV": -3.26, "lower_mark_eV": -4.3, "upper_mark_eV": -2.3}, "Au 5d": {"electrons_per_atom": 9.7, "centre_eV": -5.09, "lower_mark_eV": -5.9, "upper_mark_eV": -2.7}, "Ge 4s": {"electrons_per_atom": 1.5, "centre_eV": -8.73, "lower_mark_eV": -9.9, "upper_mark_eV": -3.2}, "Ge 4p": {"electrons_per_atom": 3.2, "centre_eV": -2.84, "lower_mark_eV": -5.5, "upper_mark_eV": -0.6}}, "states_at_the_fermi_level_per_eV_per_atom": 0.37, "mean_states_per_eV_per_atom_in_ranges_from_the_fermi_level": {"−1.5 to 0 eV": 0.51, "−0.3 to 0 eV": 0.35, "0 to 0.3 eV": 0.45, "0 to 1.5 eV": 0.34}, "shares_at_the_fermi_level_percent": {"La 5d": 33, "Ge 4p": 31, "Cu 3d": 12, "La 4f": 5, "Au 5d": 2, "Ge 4s": 2, "the rest": 15}, "states_at_the_fermi_level_per_eV_per_atom_of_its_element": {"La 5d": 0.61, "La 4f": 0.087, "Cu 3d": 0.12, "Au 5d": 0.078, "Ge 4s": 0.023, "Ge 4p": 0.38}}, "structure": {"cell": {"a": 4.303, "c": 9.945}, "sites": [["La", "2g", 0, 0.5, 0.2425], ["Cu", "1a", 0, 0, 0], ["Cu", "1b", 0.5, 0.5, 0], ["Cu", "2g", 0, 0.5, 0.6327], ["Au", "1c", 0.5, 0.5, 0.5], ["Ge", "1d", 0, 0, 0.5], ["Ge", "2g", 0, 0.5, 0.8731]], "relaxed_in": "r²SCAN", "starting_structure": "a calculated one from the Alexandria database"}, "ground_state": {"method": "r²SCAN", "program": "our DFT code", "energy_above_hull_meV_per_atom": 53, "magnetic_order": "none"}, "notes_on_the_results": {"notes": ["Within 1.5 eV of the Fermi level the density of states, per eV and atom and averaged over about 0.1 eV, is highest (0.66) at −0.95 eV. Within 1.5 eV of the Fermi level it is lowest (0.22) at the upper end of that range."]}, "run_times": {"this_property": ["Our DFT code, r²SCAN single point with density of states (10 atoms, 256 k-points, 1,575-point k-mesh for the density of states): 39 s on 16 vCPUs (AMD EPYC)."]}}